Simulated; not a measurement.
{"formula": "Cs4AuH2Cl", "space_group": "P2/m", "property": "spin–orbit splittings at the band edges", "method": {"name": "r²SCAN with spin–orbit coupling", "program": "dft", "known_error": "In our tests on 11 semiconductors with no atom heavier than tellurium, r²SCAN's split-off energies were typically 5% under the measured ones (in Carrier and Wei, arXiv:cond-mat/0403409), while its gaps are usually too narrow, and its spin splittings have had only one test against measurement (Sakano et al., arXiv:1205.3005)."}, "notes": ["The bands, and so the gap, were made self-consistent with spin–orbit coupling, with no atom moved.", "The crystal has an inversion, which with time reversal keeps every level twofold, so no band's spins are split.", "Coordinates of k are in the reciprocal axes of the conventional cell.", "The remaining notes are on the crystal's structure and ground state.", "In our tests on compounds of Rh, Ir, Pd, Pt or Au with oxygen or a halogen, the gap in r²SCAN+rVV10 was typically 30 to 50% narrower than HSE06's, which may itself be too wide."], "values": {"r²SCAN_gap_without_the_coupling_eV": 2.48, "r²SCAN_gap_with_the_coupling_eV": 2.41, "valence_top_at": "zone-boundary point k = (0.5, 0.5, −0.5)", "conduction_bottom_at": "zone-boundary point k = (0.5, 0.5, −0.5)", "valence_spin_splitting_meV": 0, "valence_spin_splitting_coefficient_α_eV_Å": 0, "conduction_spin_splitting_meV": 0, "conduction_spin_splitting_coefficient_α_eV_Å": 0}, "structure": {"cell": {"a": 8.166, "b": 4.672, "c": 8.219, "beta": 109.06}, "sites": [["Cs", "2m", 0.2459, 0, 0.722], ["Cs", "2n", 0.2679, 0.5, 0.283], ["Au", "1a", 0, 0, 0], ["H", "1f", 0, 0.5, 0.5], ["H", "1g", 0.5, 0, 0.5], ["Cl", "1e", 0.5, 0.5, 0]], "relaxed_in": "r²SCAN+rVV10", "starting_structure": "a calculated one from the Alexandria database"}, "ground_state": {"method": "r²SCAN+rVV10", "program": "dft", "energy_above_hull_meV_per_atom": 51, "magnetic_order": "none"}, "notes_on_the_results": {"notes": ["Without the coupling, neither edge is a threefold level that lies clear of the other bands, so no split-off energy is given."]}, "run_times": {"this_property": ["r²SCAN single point, 2 runs (8 atoms): 4 s (32 k-points) and 18 s (120 k-points) on 4 vCPUs.", "r²SCAN single point with band energies, 2 runs (8 atoms, 32 k-points): 17 s (bands at 35 k-points) and 21 s (bands at 89 k-points) on 4 vCPUs (Intel Xeon).", "r²SCAN+SOC single point with band energies (8 atoms, 32 k-points, with a search for the band edges over many further k-points): 17 s on 16 vCPUs (Intel Xeon).", "Together these used 8.5 vCPU-minutes."]}}